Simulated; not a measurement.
{"formula": "K2BaCr2O8", "space_group": "R-3m", "property": "orbital make-up of the electronic states", "method": {"name": "r²SCAN, with Löwdin's projections of the states", "program": "our DFT code", "known_error": "In our tests on 61 crystals, our DFT code and VASP agreed within 0.05 eV on a centre and 1 point on a share nine times in ten, but another choice of orbitals often changes a share by 10 to 60% of itself, and typically moves a centre by 0.1 eV, or by 0.3 for an early metal's d and 0.7 for a metal's p."}, "notes": ["Our DFT code projects the states on free atoms' orbitals, made orthogonal by Löwdin's method, and our own script averages over energy, so counts and shares are approximate.", "A shell's centre is the mean energy of the middle 80% of its filled states, over all its element's atoms, and its marks are the means around their 10% and 90% points. Its count includes its share of the bonds, so a formally empty shell has one too.", "What a shell has below the lowest energy that is counted, as in the 2s bands of N, O and F, is left out, so its count can be short.", "Energies are from the valence-band top, and states are counted down to −12 eV, or −17 for K 3p and Ba 5p. A shell may have gaps between its marks, so its centre is a mean and needn't be a level. Weight in a distant band can pull a mark far out, and the centre too.", "The shares of the highest filled and the lowest empty state are means over any states that are degenerate with them. Those within 0.3 eV can differ, since a flatter band nearby can outweigh that state.", "The rest of the states lies in shells that aren't named, such as most elements' outer s, or in no orbital, as between the atoms. Most metals' empty p shells aren't projected on, so their neighbours' counts and shares take in part of that weight.", "The empty d shell of Ba is projected on for the shares, and not for the counts.", "The d shell of Ba is wide enough to take in part of the neighbours' states, so its weight in the filled states can be too high.", "These states are calculated without spin–orbit coupling, which would split Ba 5p.", "The remaining notes are on the crystal's structure and ground state.", "In a chromate or an alkali metal's vanadate, the gap in r²SCAN can be too wide, as four were by 15 to 23% in our tests."], "values": {"filled_shells": {"K 3p": {"electrons_per_atom": 6.0, "centre_eV": -10.82, "lower_mark_eV": -11.0, "upper_mark_eV": -10.7}, "Ba 5p": {"electrons_per_atom": 5.9, "centre_eV": -9.9, "lower_mark_eV": -10.0, "upper_mark_eV": -8.9}, "Cr 3d": {"electrons_per_atom": 3.9, "centre_eV": -3.34, "lower_mark_eV": -3.7, "upper_mark_eV": -3.1}, "O 2p": {"electrons_per_atom": 4.8, "centre_eV": -1.76, "lower_mark_eV": -3.5, "upper_mark_eV": -0.3}}, "shares_within_0.3_eV_of_the_valence_band_top_percent": {"O 2p": 98, "the rest": 2}, "shares_within_0.3_eV_of_the_conduction_band_bottom_percent": {"Cr 3d": 54, "O 2p": 38, "Ba 5d": 1, "the rest": 7}, "shares_of_the_highest_filled_state_percent": {"O 2p": 99, "the rest": 1}, "shares_of_the_lowest_empty_state_percent": {"Cr 3d": 54, "O 2p": 33, "Ba 5d": 1, "the rest": 11}}, "structure": {"cell": {"a": 5.698, "c": 21.536}, "sites": [["K", "6c", 0, 0, 0.2011], ["Ba", "3a", 0, 0, 0], ["Cr", "6c", 0, 0, 0.4062], ["O", "6c", 0, 0, 0.33], ["O", "18h", 0.157, 0.843, 0.5688]], "relaxed_in": "r²SCAN", "starting_structure": "a calculated one from the Materials Cloud three-dimensional crystals database, as copied in the data set Massive Atomic Diversity"}, "ground_state": {"method": "r²SCAN", "program": "our DFT code", "energy_above_hull_meV_per_atom": 0, "magnetic_order": "none"}, "notes_on_the_results": {"notes": ["The highest energy at which K 3p holds most of the states is −10.66 eV, and the next band begins 0.65 eV above that. The highest energy at which Ba 5p holds most of the states is −9.76 eV, and the next band begins 5.85 eV above that."]}, "run_times": {"this_property": ["Our DFT code, r²SCAN single point with density of states, 2 runs (13 atoms, 5×5×5 k-mesh, 12×12×12 k-mesh for the density of states): 15 to 18 s each on 16 vCPUs (AMD EPYC).", "Of these, the runs added for the analysis of the shells (methods run: r²SCAN) used 4.0 vCPU-minutes.", "Of these, the runs added for the analysis of the band edges (methods run: r²SCAN) used 4.8 vCPU-minutes.", "A calculation may also rest on runs that weren't added for it."]}}